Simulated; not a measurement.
{"formula": "ZnInGaO4", "space_group": "R3m", "property": "point defect", "of": {"defect": "Ge on In's site"}, "method": {"name": "DD-RSH-CAM supercell at one k-point, with the atoms relaxed from where r²SCAN left them after a search in PBEsol, and corrected for its size, with r²SCAN's changes of energy in a larger supercell of 175 atoms", "program": "VASP 6.6.1, with our DFT code for the band gap and the permittivities, and pydefect 0.10.1 for the correction", "known_error": "Seventeen donors' levels were 0.19 eV from measured ones on average, but the six deeper than 0.1 eV were 0.4 off and the worst 1.7; those tests had no larger supercell and no relaxation in the hybrid. This method failed a later check on impurities of many sorts, though it would have passed without the cases in Ge. It missed 6 of 24 measured levels, and we allowed at most a fifth. With each missed one put at a band edge, it was off by 19% of the gap on average, and a guess of mid-gap by 28%. That leaves out 82 more, which it hadn't settled or hadn't been run for. Of the 17 in hosts other than Ge it missed 3, and was off by 14%, against that guess's 25%."}, "notes": ["Charges from +1 to −1 were calculated, in a supercell of 63 atoms whose images lie 9.9 Å apart. There, at one mean-value k-point, away from Γ, VASP relaxed 13 defect structures with PBEsol, and then, with r²SCAN, the best at each charge that the defect held. A relaxation stops, often at its first step in the second functional, once it is predicted to gain under 4 meV more in the first or 8 meV in the second, and that gain is counted. One that runs out of steps may have up to 50 meV left. The size correction (after Kumagai and Oba) uses a static permittivity of 9.4 to 13.0 by axis.", "Only the nearest neighbours are listed, so longer bonds may be left out.", "The remaining notes are on the crystal's structure and ground state.", "The gap of an oxide of Zn, Cd, In or tetravalent Sn in r²SCAN is often half the real one."], "caution": "Some of these results are doubtful; see the notes after them.", "values": {"host_band_gap_eV": 4.47, "stable_charges": [1, 0], "transition_levels": [{"charges": "+1/0", "above_valence_band_eV": 4.44, "below_conduction_band_eV": 0.03, "kind": "shallow donor"}]}, "structure": {"cell": {"a": 3.311, "c": 25.764}, "sites": [["Zn", "3a", 0, 0, 0], ["In", "3a", 0, 0, 0.2157], ["Ga", "3a", 0, 0, 0.4316], ["O", "3a", 0, 0, 0.0977], ["O", "3a", 0, 0, 0.3553], ["O", "3a", 0, 0, 0.5074], ["O", "3a", 0, 0, 0.9235]], "relaxed_in": "r²SCAN", "starting_structure": "a calculated one from the Materials Project"}, "ground_state": {"method": "r²SCAN", "program": "our DFT code", "energy_above_hull_meV_per_atom": 22, "magnetic_order": "none"}, "notes_on_the_results": {"notes": ["VASP then relaxed the perfect cell and three of the defect's structures in DD-RSH-CAM, on the same lattice. The perfect cell's atoms moved by up to 0.02 Å, which gained 0.05 eV, and the defect's structures were given the same moves beforehand. The valence-band top is the perfect cell's highest level, moved by r²SCAN's step from its k-point to the true top. The gap of 4.47 eV is DD-RSH-CAM's by our DFT code on r²SCAN's structure, plus the 0.05 eV by which relaxing widened it at the cell's k-point. DD-RSH-CAM's share of exact exchange falls from 100% at short range to 24% at long range, which is the inverse of the crystal's electronic permittivity, and is half way between at 0.3 Å.", "With r²SCAN, VASP also relaxed the states that are stable or nearly so in a larger supercell, of 175 atoms whose images lie 12.8 Å apart, and corrected them likewise. That changed their energies by −0.06 eV at +1. DD-RSH-CAM wasn't run in that cell, and its energies at those charges are given the same changes.", "As the Fermi level rises through the gap, the defect's charge goes from +1 to 0. (+1/0) is shallow: no deeper state of its electron was found, and a hydrogen-like model with a calculated band mass of 0.23 free-electron masses binds it by roughly 0.029 eV. No negative state was found to be stable in the gap.", "Counting from the valence-band top, the study from r²SCAN's energies, in HSE06's gap of 3.0 eV, has (+1/0) shallow, about 0.029 eV from the conduction-band bottom by a hydrogen-like model.", "At a charge of +1, it has 6 O at 1.94 to 1.97 Å, where In had 6 O at 2.18 Å.", "In DD-RSH-CAM some of the charge is in a band at a charge of 0, so that state is left out.", "The defect's own relaxation in DD-RSH-CAM gained 0.01 eV at +1 and 0.03 eV at −1.", "At a charge of −1 the extra electrons spread widely from each of the search's usual starting structures that settled in PBEsol, whose conduction band lies too low. So four distorted starting structures were relaxed again at a k-point where that band lies 1.12 eV higher. The lowest structure that kept those electrons localised was relaxed in r²SCAN at the usual k-point, and kept them there too.", "These further numbers aren't settled. A state at a charge of 0 isn't counted, since some of the charge is in a band. If it is counted, then by DD-RSH-CAM's own states, at +1, 0 and −1, (+1/0) lies 0.21 eV inside the conduction band. The energy of so spread an electron depends on the cell. At its one k-point, the perfect crystal's lowest empty level lies 0.99 eV above the conduction-band bottom, and the electron gains up to 0.48 eV by exchange with itself.", "A shallow level's depth isn't the hybrid's own, since the model takes its mass and permittivity from the study in r²SCAN. In our tests on nine oxides of Zn, Cd or main-group metals, DD-RSH-CAM's gap was always wider than the measured one, by 0.7 eV on average. So this gap may be too wide, and levels may lie nearer one edge or both than is given.", "The functionals r²SCAN, HSE06 and DD-RSH-CAM agree that this defect can turn positive (a donor level), and that it is stable at a charge of +1 and 0. A level counts here however deep it is, and needn't dope the crystal. The one level that can be compared is (+1/0): r²SCAN, HSE06 and DD-RSH-CAM make it shallow by the same hydrogen-like model, and differ by under 1% of the gap. These results aren't independent: each hybrid starts from r²SCAN's structures and spins and tries no other charge, and r²SCAN takes HSE06's band edges.", "Across a series of dopants on In's site in this crystal, r²SCAN, HSE06 and DD-RSH-CAM only partly agree on the trend of the levels that all three give as values. Among 10 dopants, 23 pairs of those levels have the same charges and lie at least 5% of the gap apart in some functional, and all three put 18 of these pairs in the same order. That leaves out any level that one of them doesn't settle, on which they may agree less. On whether a dopant can turn positive, negative, both or neither anywhere in the gap, they agree for 10 of the 11 whose stable charges all three give."]}, "run_times": {"this_property": ["Our DFT code, r²SCAN DFPT permittivity and Born charges with their ground state (7 atoms, 256 k-points, further k-points of its own for the field's response): 12 s on 16 vCPUs (AMD EPYC).", "Our DFT code, RPA@r²SCAN dielectric matrix at one q-point with its ground state (7 atoms, 16 k-points, 732 empty bands, 150 eV screening cutoff): 9 s on 4 vCPUs (AMD EPYC).", "Our DFT code, DD-RSH-CAM single point (7 atoms, 121 k-points): 15 s on 16 vCPUs (AMD EPYC).", "Our DFT code, DD-RSH-CAM's screened stand-in single point with band energies (7 atoms, 121 k-points, bands at 3 k-points): 36 s on 16 vCPUs (AMD EPYC).", "Our DFT code, r²SCAN single point (7 atoms, 121 k-points): 4 s on 4 vCPUs (AMD EPYC).", "Our DFT code, HSE06 single point with band energies (7 atoms, 121 k-points, bands at 3 k-points): 31 s on 16 vCPUs (AMD EPYC).", "Our DFT code, r²SCAN single point with band energies (7 atoms, 432 k-points, bands at 4 k-points): 5 s on 4 vCPUs (AMD EPYC).", "Our DFT code, r²SCAN DFPT Γ-point phonons, permittivity and Born charges with their ground state (7 atoms, 256 k-points, further k-points of its own for the field's response): 15 s on 16 vCPUs (AMD EPYC).", "pydefect, finite-size charge corrections, 17 runs: 2 to 3 s each on 4 vCPUs (Intel Xeon), summing to 37 s.", "Its runs, timed or not, include those on the perfect crystal, and the semilocal search for the defect's structures."]}}